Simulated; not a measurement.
{"formula": "La3BiO6", "space_group": "R-3", "property": "orbital make-up of the electronic states", "method": {"name": "r²SCAN, with Löwdin's projections of the states", "program": "our DFT code", "known_error": "In our tests on 61 crystals, our DFT code and VASP agreed within 0.05 eV on a centre and 1 point on a share nine times in ten, but another choice of orbitals often changes a share by 10 to 60% of itself, and typically moves a centre by 0.1 eV, or by 0.3 for an early metal's d and 0.7 for a metal's p."}, "notes": ["Our DFT code projects the states on free atoms' orbitals, made orthogonal by Löwdin's method, and our own script averages over energy, so counts and shares are approximate.", "A shell's centre is the mean energy of the middle 80% of its filled states, over all its element's atoms, and its marks are the means around their 10% and 90% points. Its count includes its share of the bonds, so a formally empty shell has one too.", "What a shell has below the lowest energy that is counted, as in the 2s bands of N, O and F, is left out, so its count can be short.", "Energies are from the valence-band top, and states are counted down to −12 eV, or −17 for Bi 6s. A shell may have gaps between its marks, so its centre is a mean and needn't be a level. Weight in a distant band can pull a mark far out, and the centre too.", "The shares of the highest filled and the lowest empty state are means over any states that are degenerate with them. Those within 0.3 eV can differ, since a flatter band nearby can outweigh that state.", "The rest of the states lies in shells that aren't named, such as most elements' outer s, or in no orbital, as between the atoms. Most metals' empty p shells aren't projected on, so their neighbours' counts and shares take in part of that weight.", "The d shell of La is wide enough to take in part of the neighbours' states, so its weight in the filled states can be too high.", "The f shell of La is empty in the free atom, so its count is mixed in from other states, and its weight in the filled states depends much on the projection.", "r²SCAN puts the empty f levels of La too low, so their share of the lowest empty states can be too high.", "These states are calculated without spin–orbit coupling, which would split Bi 6p.", "The remaining notes are on the crystal's structure and ground state.", "With spin–orbit coupling a gap in r²SCAN is usually too narrow, so it needn't be nearer the real one than the gap without."], "structure": {"cell": {"a": 10.253, "c": 11.95}, "sites": [["La", "18f", 0.0389, 0.2656, 0.2087], ["Bi", "3a", 0, 0, 0], ["Bi", "3b", 0, 0, 0.5], ["O", "18f", 0.028, 0.1879, 0.8713], ["O", "18f", 0.0287, 0.2192, 0.4045]], "relaxed_in": "r²SCAN", "starting_structure": "a calculated one from the Alexandria database"}, "values": {"filled_shells": {"La 5d": {"electrons_per_atom": 1.2, "centre_eV": -2.79, "lower_mark_eV": -4.0, "upper_mark_eV": -1.7}, "La 4f": {"electrons_per_atom": 0.2, "centre_eV": -2.02, "lower_mark_eV": -3.3, "upper_mark_eV": -1.0}, "Bi 6s": {"electrons_per_atom": 1.8, "centre_eV": -8.19, "lower_mark_eV": -9.8, "upper_mark_eV": -0.3}, "Bi 6p": {"electrons_per_atom": 1.3, "centre_eV": -3.87, "lower_mark_eV": -4.3, "upper_mark_eV": -3.1}, "O 2p": {"electrons_per_atom": 4.8, "centre_eV": -2.34, "lower_mark_eV": -3.8, "upper_mark_eV": -1.3}}, "shares_within_0.3_eV_of_the_valence_band_top_percent": {"O 2p": 69, "Bi 6s": 19, "La 5d": 6, "La 4f": 3, "the rest": 3}, "shares_within_0.3_eV_of_the_conduction_band_bottom_percent": {"Bi 6p": 39, "O 2p": 17, "La 5d": 14, "La 4f": 10, "the rest": 19}, "shares_of_the_highest_filled_state_percent": {"O 2p": 71, "Bi 6s": 18, "La 5d": 4, "La 4f": 4, "the rest": 3}, "shares_of_the_lowest_empty_state_percent": {"Bi 6p": 34, "La 5d": 14, "La 4f": 13, "O 2p": 13, "Bi 6s": 1, "the rest": 25}}, "ground_state": {"method": "r²SCAN", "program": "our DFT code", "energy_above_hull_meV_per_atom": 56, "magnetic_order": "none"}, "notes_on_the_results": {"notes": ["The remaining notes are on the crystal's structure and ground state.", "Without spin–orbit coupling, a wide gap in r²SCAN of an oxide of Bi is typically within about 10% of the measured edge of absorption."]}, "run_times": {"this_property": ["Our DFT code, r²SCAN single point with density of states (20 atoms, 4×4×4 k-mesh, 8×8×8 k-mesh for the density of states): 30 s on 16 vCPUs (AMD EPYC)."]}}